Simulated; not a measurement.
{"formula": "RbHfF5", "space_group": "Cmce", "property": "phonon spectrum", "method": {"name": "harmonic phonons by finite displacements in r²SCAN", "program": "The DFT code for the forces and phonopy 4.13 for the interpolation, with our own scripts for the force constants and sums", "known_error": "In our tests of r²SCAN on insulators without moments, the highest optical frequency at Γ, without any longitudinal shift, was typically 1.3% from the measured one (91 crystals) and the entropy at 298 K 1.2% (62), with nine in ten within about 6 and 4%, but one soft polar mode was 30% too low."}, "notes": ["The force constants are from frozen waves at 6 distinct wavevectors, on a superlattice that is at least 15 Å across.", "The LO–TO splitting is from Born charges and ε∞ found by perturbation theory with r²SCAN.", "The sums over the modes are given whether or not the crystal survives to each temperature, and leave out anharmonicity and thermal expansion.", "An instability between the calculated wavevectors could be missed, as could a weak one to a uniform strain.", "The Debye temperature is that of a Debye spectrum with the same mean frequency, and can lie far from the usual one, which rests on the sound waves.", "The dispersion's lines are in the reciprocal axes of the conventional cell, and run from Γ up to the wave that doubles the primitive cell. A point with * is interpolated, which is least sure for the lowest branches, and can make a real mode imaginary. At ζ = 0 the longitudinal modes have their shift for that direction.", "Wavevectors q are in the reciprocal axes of the conventional cell.", "The values leave out spin–orbit coupling.", "The remaining notes are on the crystal's structure and ground state.", "The gap of a halide in r²SCAN is typically 25 to 35% too narrow, by our tests."], "caution": "Some of these results are doubtful; see the notes after them.", "structure": {"cell": {"a": 13.326, "b": 7.921, "c": 7.917}, "sites": [["Rb", "8d", 0.2033, 0, 0], ["Hf", "8f", 0, 0.1621, 0.3385], ["F", "8d", 0.4121, 0, 0], ["F", "8f", 0, 0.063, 0.7907], ["F", "8f", 0, 0.2096, 0.0643], ["F", "16g", 0.1443, 0.2142, 0.2895]], "relaxed_in": "r²SCAN", "starting_structure": "a measured one from the Crystallography Open Database"}, "values": {"has_imaginary_modes": null, "highest_frequency_cm-1": 626, "optical_frequencies_at_gamma_cm-1": [35, 51, 52, 55, 58, 59, 64, 69, 69, 76, 78, 80, 86, 89, 96, 104, 108, 108, 112, 124, 135, 136, 138, 142, 151, 156, 160, 161, 163, 165, 187, 188, 192, 192, 194, 206, 206, 209, 216, 229, 230, 240, 241, 242, 243, 263, 265, 274, 287, 296, 296, 297, 309, 312, 336, 347, 355, 355, 392, 396, 406, 412, 414, 417, 434, 455, 456, 462, 465, 466, 474, 476, 483, 486, 488, 489, 493, 533, 585, 588, 625], "frequencies_at_zone_boundary_cm-1": {"q = (1, 0, 0)": [8, 14, 29, 34, 43, 54, 57, 57, 64, 66, 76, 76, 78, 79, 79, 87, 97, 106, 107, 108, 108, 108, 118, 136, 136, 138, 140, 152, 155, 158, 161, 163, 165, 186, 188, 192, 192, 193, 206, 207, 210, 217, 229, 232, 241, 241, 242, 245, 263, 265, 274, 287, 296, 297, 299, 310, 311, 343, 346, 355, 355, 392, 398, 406, 412, 414, 417, 434, 454, 455, 463, 466, 468, 475, 476, 482, 488, 492, 499, 524, 559, 586, 586, 626], "q = (0, 0, 1/2)": [18, 18, 49, 49, 61, 61, 68, 68, 74, 74, 75, 75, 75, 75, 82, 82, 89, 89, 107, 107, 108, 108, 122, 122, 134, 134, 137, 137, 155, 155, 157, 157, 181, 181, 191, 191, 202, 202, 210, 210, 219, 219, 226, 226, 247, 247, 252, 252, 257, 257, 276, 276, 309, 309, 313, 313, 341, 341, 342, 342, 375, 375, 400, 400, 413, 413, 427, 427, 458, 458, 466, 466, 467, 467, 486, 486, 490, 490, 498, 498, 577, 577, 609, 609], "q = (1/2, 1/2, 0)": [37, 37, 48, 48, 61, 61, 66, 66, 70, 70, 73, 73, 78, 78, 84, 84, 87, 87, 105, 105, 107, 107, 124, 124, 134, 134, 138, 138, 154, 154, 156, 156, 180, 180, 191, 191, 204, 204, 211, 211, 218, 218, 225, 225, 243, 243, 252, 252, 257, 257, 278, 278, 300, 300, 312, 312, 341, 341, 344, 344, 376, 376, 394, 394, 414, 414, 428, 428, 458, 458, 464, 464, 469, 469, 478, 478, 495, 495, 510, 510, 573, 573, 609, 609], "q = (1, 0, 1/2)": [46, 46, 51, 51, 60, 60, 63, 63, 68, 68, 73, 73, 79, 79, 84, 84, 88, 88, 104, 104, 108, 108, 125, 125, 134, 134, 136, 136, 153, 153, 154, 154, 181, 181, 190, 190, 204, 204, 209, 209, 217, 217, 228, 228, 240, 240, 254, 254, 257, 257, 277, 277, 298, 298, 312, 312, 343, 343, 344, 344, 375, 375, 393, 393, 413, 413, 429, 429, 454, 454, 460, 460, 469, 469, 476, 476, 497, 497, 520, 520, 571, 571, 608, 608], "q = (1/2, 1/2, 1/2)": [46, 46, 50, 50, 57, 57, 58, 58, 66, 66, 68, 68, 77, 77, 83, 83, 90, 90, 112, 112, 116, 116, 119, 119, 134, 134, 137, 137, 156, 156, 166, 166, 177, 177, 184, 184, 196, 196, 200, 200, 222, 222, 227, 227, 249, 249, 251, 251, 252, 252, 282, 282, 303, 303, 311, 311, 341, 341, 343, 343, 375, 375, 400, 400, 414, 414, 434, 434, 454, 454, 458, 458, 468, 468, 478, 478, 499, 499, 501, 501, 587, 587, 603, 603]}, "dispersion_cm-1": {"(ζ, 0, 0)": {"ζ = 0": [0, 0, 0, 35, 51, 52, 55, 58, 59, 64, 69, 69, 76, 78, 80, 86, 96, 104, 108, 108, 112, 120, 124, 135, 136, 138, 142, 151, 156, 160, 161, 163, 165, 187, 189, 192, 192, 194, 206, 206, 209, 216, 229, 230, 240, 241, 242, 243, 263, 265, 274, 287, 296, 297, 300, 309, 312, 342, 347, 355, 355, 392, 396, 406, 413, 414, 417, 434, 455, 456, 465, 466, 474, 476, 483, 486, 488, 489, 493, 533, 551, 585, 588, 625], "ζ = 1/2*": [2, 6, 37, 41, 44, 47, 53, 57, 58, 63, 73, 74, 76, 79, 83, 84, 102, 105, 105, 108, 108, 115, 120, 135, 136, 140, 141, 151, 156, 159, 162, 163, 165, 186, 189, 192, 192, 194, 206, 206, 209, 219, 229, 229, 241, 241, 242, 244, 263, 265, 274, 288, 296, 297, 300, 310, 312, 342, 346, 355, 355, 397, 398, 398, 414, 414, 417, 434, 455, 461, 462, 469, 471, 473, 476, 483, 489, 491, 496, 528, 555, 586, 587, 626], "ζ = 1": [8, 14, 29, 34, 43, 54, 57, 57, 64, 66, 76, 76, 78, 79, 79, 87, 97, 106, 107, 108, 108, 108, 118, 136, 136, 138, 140, 152, 155, 158, 161, 163, 165, 186, 188, 192, 192, 193, 206, 207, 210, 217, 229, 232, 241, 241, 242, 245, 263, 265, 274, 287, 296, 297, 299, 310, 311, 343, 346, 355, 355, 392, 398, 406, 412, 414, 417, 434, 454, 455, 463, 466, 468, 475, 476, 482, 488, 492, 499, 524, 559, 586, 586, 626]}, "(0, ζ, 0)": {"ζ = 0": [0, 0, 0, 35, 51, 52, 55, 59, 62, 64, 69, 69, 76, 78, 80, 86, 89, 96, 104, 108, 108, 112, 124, 135, 138, 142, 145, 151, 156, 160, 161, 163, 168, 187, 188, 192, 192, 194, 206, 209, 216, 229, 230, 238, 240, 241, 243, 255, 265, 274, 287, 296, 296, 297, 309, 312, 313, 336, 347, 355, 356, 392, 396, 411, 413, 414, 417, 434, 455, 456, 462, 465, 474, 476, 483, 486, 486, 488, 493, 533, 544, 585, 590, 625], "ζ = 1/2*": [16, 48, 48, 49, 61, 61, 63, 68, 70, 71, 72, 75, 75, 81, 82, 84, 85, 90, 104, 105, 107, 108, 122, 126, 134, 135, 136, 139, 153, 155, 155, 157, 180, 181, 190, 191, 203, 204, 210, 211, 217, 218, 224, 225, 239, 248, 253, 254, 256, 256, 277, 279, 295, 309, 312, 313, 341, 342, 343, 345, 375, 377, 387, 405, 412, 414, 427, 428, 455, 458, 460, 467, 468, 472, 474, 485, 490, 497, 499, 519, 569, 577, 608, 611], "ζ = 1": [8, 14, 29, 34, 43, 54, 57, 57, 64, 66, 76, 76, 78, 79, 79, 87, 97, 106, 107, 108, 108, 108, 118, 136, 136, 138, 140, 152, 155, 158, 161, 163, 165, 186, 188, 192, 192, 193, 206, 207, 210, 217, 229, 232, 241, 241, 242, 245, 263, 265, 274, 287, 296, 297, 299, 310, 311, 343, 346, 355, 355, 392, 398, 406, 412, 414, 417, 434, 454, 455, 463, 466, 468, 475, 476, 482, 488, 492, 499, 524, 559, 586, 586, 626]}, "(0, 0, ζ)": {"ζ = 0": [0, 0, 0, 35, 51, 52, 55, 58, 63, 64, 69, 69, 76, 78, 80, 86, 89, 96, 104, 108, 108, 112, 124, 136, 138, 142, 144, 151, 156, 160, 161, 165, 166, 187, 188, 192, 192, 194, 206, 209, 216, 229, 230, 235, 241, 242, 243, 255, 263, 274, 287, 296, 296, 297, 309, 312, 314, 336, 347, 355, 355, 396, 398, 406, 413, 414, 417, 434, 455, 456, 462, 466, 469, 476, 483, 486, 488, 489, 493, 533, 545, 586, 588, 625], "ζ = 1/4*": [7, 30, 33, 47, 54, 56, 58, 63, 66, 67, 69, 73, 77, 78, 82, 82, 88, 90, 107, 107, 109, 111, 128, 129, 130, 137, 143, 144, 154, 154, 163, 171, 174, 176, 188, 191, 199, 207, 207, 209, 212, 220, 223, 238, 242, 245, 246, 253, 259, 270, 278, 283, 304, 307, 312, 314, 323, 337, 345, 351, 360, 392, 399, 404, 413, 414, 418, 433, 456, 459, 461, 465, 468, 474, 484, 486, 489, 491, 492, 515, 562, 585, 594, 621], "ζ = 1/2": [18, 18, 49, 49, 61, 61, 68, 68, 74, 74, 75, 75, 75, 75, 82, 82, 89, 89, 107, 107, 108, 108, 122, 122, 134, 134, 137, 137, 155, 155, 157, 157, 181, 181, 191, 191, 202, 202, 210, 210, 219, 219, 226, 226, 247, 247, 252, 252, 257, 257, 276, 276, 309, 309, 313, 313, 341, 341, 342, 342, 375, 375, 400, 400, 413, 413, 427, 427, 458, 458, 466, 466, 467, 467, 486, 486, 490, 490, 498, 498, 577, 577, 609, 609]}}, "density_of_states": {"bin_width_cm-1": 40, "percent_of_modes": [2, 15, 10, 9, 8, 9, 8, 6, 5, 4, 5, 9, 5, 1, 3, 2]}, "mean_frequency_cm-1": 256, "mean_frequency_by_element_cm-1": {"Rb": 72, "Hf": 175, "F": 308}, "debye_temperature_of_the_mean_frequency_K": 490, "widest_gap_cm-1": 19, "branch_groups": [{"branches": 68, "range_cm-1": [0, 435], "kinetic_energy_percent": {"F": 66, "Rb": 18, "Hf": 16}}, {"branches": 16, "range_cm-1": [454, 626], "kinetic_energy_percent": {"F": 94}}], "zero_point_energy_meV_per_atom": 47.5, "vibrational_free_energy_meV_per_atom": {"50 K": 47, "100 K": 43, "200 K": 28, "298 K": 3, "600 K": -111, "1000 K": -321}, "vibrational_entropy_J_per_K_mol_atoms": {"50 K": 3.6, "100 K": 9.5, "200 K": 20.0, "298 K": 28.0, "600 K": 43.9, "1000 K": 56.3}, "isochoric_heat_capacity_J_per_K_mol_atoms": {"50 K": 5.9, "100 K": 11.6, "200 K": 18.4, "298 K": 21.3, "600 K": 23.9, "1000 K": 24.6}, "isochoric_specific_heat_at_298_K_J_per_g_K": 0.416, "mean_on_site_force_constant_N_per_m": {"Rb": 30, "Hf": 472, "F": 132}, "rms_displacement_along_one_axis_at_298_K_Å": null, "rms_displacement_along_one_axis_at_0_K_Å": null, "rms_displacement_by_axis_at_298_K_Å": null}, "ground_state": {"method": "r²SCAN", "program": "dft", "energy_above_hull_meV_per_atom": 0, "magnetic_order": "none"}, "notes_on_the_results": {"notes": ["The mode of 8 cm⁻¹ at the zone-boundary point q = (1, 0, 0) is within the calculation's noise of zero, and so might be imaginary.", "The optical frequencies at Γ are without the shift of the longitudinal modes, which takes none above the highest.", "The zone's boundary is listed only where a wave doubles the cell. The softest mode there has 59% of its kinetic energy on Hf, 30% on F and 10% on Rb, and moves the atoms mostly along b.", "A mode at Γ or on the zone's boundary is too soft, beside the calculation's noise, to be sure of its frequency or that it's real, so the displacements are unsettled and may be far off, and the sums at 50 to 200 K are less sure than the rest.", "The remaining notes are on the crystal's structure and ground state.", "The crystal's relaxation began in space group P2_1/c with 28 atoms in the primitive cell, and ended within 0.03 Å of the higher symmetry of space group Cmce."]}, "run_times": {"this_property": ["r²SCAN single point (28 atoms, 32 k-points): 25 s on 4 vCPUs (AMD EPYC).", "r²SCAN single point, 106 runs: from 9 s (28 atoms, 32 k-points) to 46 s (56 atoms, 16 k-points) on 16 vCPUs, summing to 39 min.", "r²SCAN DFPT permittivity and Born charges with their ground state (28 atoms, 3×3×3 k-mesh, further k-points of its own for the field's response): 33 s on 16 vCPUs (AMD EPYC).", "phonopy, phonon spectrum and thermal properties from given force constants (28 atoms): 6 s on 4 vCPUs (AMD EPYC).", "phonopy, phonon density of states from given force constants (28 atoms): 3 s on 4 vCPUs (AMD EPYC).", "phonopy, phonon dispersion from given force constants (28 atoms): 2 s on 4 vCPUs (AMD EPYC).", "Together these used 11 vCPU-hours."]}}